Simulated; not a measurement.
{"formula": "BaZnBe2O4", "space_group": "P-62c", "property": "Bader charges", "method": {"name": "r²SCAN, with Bader's analysis of the density", "program": "our DFT code", "known_error": "In our tests on over 100 crystals, our DFT code's and VASP's mean charges of an element differed by 0.01 e in the median, and by about 0.3 e at most, in perchlorates, where our DFT code's match a calculation with all the electrons."}, "notes": ["Sites are numbered by element in the order of the structure's list, and are given only where an element's atoms differ by 0.05 e or more.", "A Bader charge is not an oxidation state: in a salt it's usually smaller, and in an alloy it also counts how the atoms share the space.", "Our own script averages the atoms' charges, and gives any maximum of the density on a bond between two like atoms of a non-metal or metalloid to those atoms.", "The remaining notes are on the crystal's structure and ground state.", "The gap in r²SCAN is typically 20 to 30% too narrow, by our tests."], "values": {"mean_charges_e": {"Ba": 1.56, "Zn": 1.18, "Be": 1.76, "O": -1.57}, "charges_of_unlike_sites_e": {"O1": -1.66, "O2": -1.53}, "mean_basin_volumes_Å3": {"Ba": 23.4, "Zn": 14.1, "Be": 1.4, "O": 14.0}}, "structure": {"cell": {"a": 4.922, "c": 9.194}, "sites": [["Ba", "2c", "1/3", "2/3", 0.25], ["Zn", "2a", 0, 0, 0], ["Be", "4f", "1/3", "2/3", 0.574], ["O", "2d", "2/3", "1/3", 0.25], ["O", "6g", 0.3806, 0, 0]], "relaxed_in": "r²SCAN", "starting_structure": "a calculated one, made by putting other elements into a structure from the Materials Project or the Crystallography Open Database and relaxing it with the learned potential PET-OMat"}, "ground_state": {"method": "r²SCAN", "program": "our DFT code", "energy_above_hull_meV_per_atom": 41, "magnetic_order": "none"}, "run_times": {"this_property": ["Our DFT code, r²SCAN single point with Bader charges (16 atoms, 256 k-points): 30 s on 4 vCPUs (Intel Xeon)."]}}